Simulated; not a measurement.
{"formula": "Cu3Fe4CmO12", "space_group": "Im-3", "property": "electric field gradients and quadrupole couplings", "method": {"name": "r²SCAN+U (U = 3 eV on Cu and 2.5 eV on Fe)", "program": "dft", "known_error": "In our tests on 74 crystals, none a known magnet or with a U, 83 quadrupole couplings lay typically 10% from the measured ones, but small ones can be far off, and in four salts with nearly degenerate d orbitals Fe's Mössbauer splittings were mostly 1.6 to 3 times too large."}, "notes": ["The gradients are for atoms at rest. Vzz is the tensor's principal value of largest size. A coupling is the size of eQVzz/h, for the isotope's tabulated quadrupole moment Q (Stone, IAEA, INDC(NDS)-0833, 2021).", "Spin–orbit coupling is left out, which can move the gradients at and beside Cm. In our tests it moved some heavy elements' by next to nothing, and Bi's in Bi₂Se₃ by over half.", "The gradients are those of the magnetic state, whose order, uneven filling of the orbitals or slight distortion can give a site a gradient or an asymmetry that the structure's symmetry forbids. Where it makes a site's atoms differ, the largest is given. An NQR line leaves out the hyperfine field of that order, which would split it.", "The remaining notes are on the crystal's structure and ground state.", "Nearly all the compounds of Cm from which the hull is built are copies of like elements' compounds, so a missing competing phase is likelier than usual.", "In our tests on oxides, the gap in r²SCAN with a U missed measured ones by 0.5 eV on average, and was about as often too wide as too narrow.", "With spin–orbit coupling a gap in r²SCAN+U is usually too narrow, so it needn't be nearer the real one than the gap without.", "r²SCAN+U can choose the wrong magnetic order, or give one to a crystal that really has none."], "caution": "Some of these results are doubtful; see the notes after them.", "values": {"sites": {"Cu": {"Vzz_1e21_V_per_m2": -13.2, "asymmetry": 0.27, "Vzz_axis": "along ⟨100⟩", "isotope": "63Cu", "quadrupole_coupling_size_MHz": 70.1, "highest_NQR_line_MHz": 35.5}, "Fe": {"Vzz_1e21_V_per_m2": -0.56, "asymmetry": 0.0}, "Cm": {"Vzz_1e21_V_per_m2": 0.0}, "O": {"Vzz_1e21_V_per_m2": 8.21, "asymmetry": 0.99, "isotope": "17O", "quadrupole_coupling_size_MHz": 5.08, "highest_NQR_line_MHz": 1.35}}}, "structure": {"cell": {"a": 7.4}, "sites": [["Cu", "6b", 0, 0.5, 0.5], ["Fe", "8c", 0.25, 0.25, 0.25], ["Cm", "2a", 0, 0, 0], ["O", "24g", 0, 0.1665, 0.3099]], "relaxed_in": "r²SCAN+U (U = 3 eV on Cu and 2.5 eV on Fe)", "starting_structure": "a guess, made by putting other elements into another crystal's structure, with its cell estimated from like compounds, by learned potentials and a fit to DFT's volumes"}, "ground_state": {"method": "r²SCAN+U", "program": "dft", "energy_above_hull_meV_per_atom": 30, "magnetic_order": "antiferromagnetic"}, "notes_on_the_results": {"notes": ["By Löwdin's projections, Cu's d orbitals hold 9.22 electrons, and dxy + dx²−y² − (dxz + dyz)/2 − dz² is −0.68, with z along the axis of Vzz. These counts move charge from anions to cations, so they compare only between sites with like neighbours, and to about 0.03 electron. A positive imbalance makes Vzz more positive, but uneven p orbitals, which aren't counted, often outweigh it.", "Where the asymmetry is near 1, Vzz's sign and axis say little.", "The remaining notes are on the crystal's structure and ground state.", "The electrons with a U may settle in several states, and this is the lowest that a search found in this cell.", "The ground state's band edges weren't searched for again with spin–orbit coupling, so its gap with that may be too wide."]}, "run_times": {"this_property": ["r²SCAN+U single point with electric field gradients (40 atoms, 5×5×5 k-mesh, spin-polarised): 49 s on 16 vCPUs (Intel Xeon).", "r²SCAN+U single point (40 atoms, 5×5×5 k-mesh, spin-polarised): 27 s on 16 vCPUs (AMD EPYC).", "Together these used 20 vCPU-minutes."]}}